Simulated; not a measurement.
{"formula": "SrMgSnCl6", "space_group": "P4_2nm", "property": "Mössbauer parameters", "of": {"nucleus": "119Sn"}, "method": {"name": "r²SCAN+rVV10", "program": "dft", "known_error": "In our tests its isomer shifts missed 27 measured ones by 0.12 mm/s on average, and its splittings were typically a quarter off, and too large for tin(II)."}, "notes": ["The parameters are for atoms at rest. Velocities are for the γ ray of 23.87 keV. The splitting has the sign of eQVzz, for the excited level's tabulated quadrupole moment Q of −132 mb (Stone, IAEA, INDC(NDS)-0833, 2021).", "The isomer shift is against CaSnO₃ or SnO₂, from the density at the nucleus by a straight line that is fitted to the measured shifts of 27 sites. How well it ranks similar crystals hasn't been tested.", "Spin–orbit coupling is left out, which can move the gradients at and beside Sn. In our tests it moved some heavy elements' by next to nothing, and Bi's in Bi₂Se₃ by over half.", "The remaining notes are on the crystal's structure and ground state.", "The gap of a halide in r²SCAN+rVV10 is typically 25 to 35% too narrow, by our tests.", "With spin–orbit coupling a gap in r²SCAN+rVV10 is usually too narrow, so it needn't be nearer the real one than the gap without."], "structure": {"cell": {"a": 6.397, "c": 12.437}, "sites": [["Sr", "2a", 0, 0, 0], ["Mg", "2a", 0, 0, 0.3337], ["Sn", "2a", 0, 0, 0.6676], ["Cl", "4c", 0.1852, 0.1852, 0.4836], ["Cl", "4c", 0.1892, 0.1892, 0.1861], ["Cl", "4c", 0.2192, 0.2192, 0.8323]], "relaxed_in": "r²SCAN+rVV10", "starting_structure": "a calculated one from the Alexandria database"}, "values": {"sites": {"Sn": {"isomer_shift_mm_per_s": 4.4, "quadrupole_splitting_mm_per_s": 0.15, "Vzz_1e21_V_per_m2": -1.71, "asymmetry": 0.66, "Vzz_axis": "along c"}}}, "ground_state": {"method": "r²SCAN+rVV10", "program": "dft", "energy_above_hull_meV_per_atom": 78, "magnetic_order": "none"}, "notes_on_the_results": {"notes": ["By Löwdin's projections, Sn's valence shell holds 1.95 s and 1.26 p electrons, of which the p orbital along the axis of Vzz holds 0.44 electrons, and the two across it 0.41 each on average. These counts move charge from anions to cations, so they compare only between sites with like neighbours, and to about 0.03 electron. In our tests an imbalance of under 0.2 electron followed the gradient poorly. In a few test crystals an s electron was worth about +3.6 mm/s of shift, and a p electron −0.4."]}, "run_times": {"this_property": ["r²SCAN+rVV10 single point with electric field gradients (18 atoms, 72 k-points): 54 s on 4 vCPUs (Intel Xeon).", "r²SCAN+rVV10 single point (18 atoms, 72 k-points): 69 s on 4 vCPUs (Intel Xeon).", "Together these used 8.2 vCPU-minutes."]}}